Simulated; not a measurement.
{"material": "ZrRhGa", "space_group": "P-62m (189)", "method": "Plane-wave PAW DFT in our DFT code, on a perfect, fully ordered crystal, which may really be disordered, or stable only at another pressure or temperature. The main method, r²SCAN, relaxed it at 0 K within its space group, and searched its primitive cell for a lower electronic or magnetic state. Its Fermi surface is in r²SCAN, PBEsol, LAK (the meta-GGA of Lebeda, Aschebrock and Kümmel), HSE06 and r²SCAN with spin–orbit coupling, all from that structure and any moments, with no further search. Spin–orbit coupling is left out unless it's named. The interpolated bands were cut into sheets at a row of energies, for a thermal mean at 295 K, and Chambers's formula was summed over the electrons' semiclassical orbits on them, without magnetic breakdown. Except in any section on phonons, the scattering isn't calculated. Every state is assumed to have either the same mean free path λ or the same relaxation time, whose size then cancels from the weak-field Hall coefficient.", "definitions": "The Hall tensor R is that of E = (R B) × J, and is negative for electrons. Its mean is a third of its trace. The Hall density is 1/|eR|, from that mean, and counts the carriers only for a single round pocket. ρλ is the resistivity times an equal path, and its mean is that of the mean conductivity. The Hall mobility is the size of the mean R over the mean resistivity, so in an anisotropic metal it mixes directions. It's left out where the anisotropy is extreme, or puts it above the mobility for every choice of axes. The ballistic conductance is per area of the named plane. x lies along a, y in the plane of a and b, and z at right angles to both.", "tests": "Our tests, as shares of a Hall tensor's largest component (or of 0.5e-10 m³/C, if that is more), for assumed scattering: in the main method, finer meshes and sheets moved about 4,000 metals' tensors at 0 K by a median 0.3%, about one in 100 by over 10%, and the worst by 56%. Our own sum over the triangles stands in for the orbits where the usual sheets failed, where ρλ differs over tenfold between directions, or where the tensors at 0 and 295 K lie very far apart. In PBEsol, VASP with BoltzTraP2 repeated 131 cells of up to 8 atoms within a median 2.5% for equal paths and 5% for equal times, though a tenth were over about 20% off, and the worst 73%. The finer settings moved the mean transverse magnetoresistance at 100 T nm by a median 0.3% of itself and up to 20%, where it's over 0.001%. HSE06's k-mesh is twice as coarse as the others', and neither it nor the phonons' meshes were tested.", "lab_check": "Our Hall coefficients missed their lab check, which was fixed beforehand for equal paths. In 15 nonmagnetic compounds at room temperature, two of them silicides and none an aluminide, the main method's differed from the measured ones by a median 59%, with one sign wrong, and 5 of 14 elements' signs were wrong too. For equal times the compounds' differed by 57%, with no sign wrong. With the phonons' own scattering they differed by 39%, with no sign wrong, in the 14 that gave a value. Most of the measurements are of films or were read off figures, and three doubtful ones were left out. Other studies of three of our worst misses, which we looked for only afterwards, differ from those used by up to tenfold and lie nearer to ours, so these figures may overstate our errors up to twofold.", "series": ["Crystals in P-62m with 3 Ga, 3 Zr and 1+2 X in the primitive cell: Hall coefficients"], "doubts": ["Some of these results are doubtful; see the notes after them."], "with_the_phonons'_scattering": "Its phonons weren't calculated, so its stability is unchecked too.", "Hall_coefficient_at_295_K_for_assumed_scattering_1e-10_m3_C": {"r²SCAN": {"equal_mean_free_paths": {"field along a": -1.85, "field along c": 6.36, "mean": 0.883}, "equal_relaxation_times": {"field along a": -1.8, "field along c": 4.24, "mean": 0.212}}, "PBEsol": {"equal_mean_free_paths": {"field along a": -1.66, "field along c": 3.56, "mean": 0.084}, "equal_relaxation_times": {"field along a": -1.65, "field along c": -0.023, "mean": -1.1}}, "LAK": {"equal_mean_free_paths": {"field along a": -1.81, "field along c": 7.63, "mean": 1.33}, "equal_relaxation_times": {"field along a": -1.75, "field along c": 6.4, "mean": 0.97}}, "HSE06": {"equal_mean_free_paths": {"field along a": -1.77, "field along c": 8.13, "mean": 1.53}, "equal_relaxation_times": {"field along a": -1.6, "field along c": 6.65, "mean": 1.15}}, "r²SCAN with spin–orbit coupling": {"equal_mean_free_paths": {"field along a": -1.9, "field along c": 6.67, "mean": 0.954}, "equal_relaxation_times": {"field along a": -1.94, "field along c": 4.5, "mean": 0.206}}}, "its_mean_for_equal_paths": {"sign": "All 5 methods with a value have it positive, though they share that assumption.", "range_across_methods_1e-10_m3_C": 1.45, "as_percent_of_their_mean_size": 150.0, "equal_times_give_the_opposite_sign_in": ["PBEsol"]}, "from_that_mean": {"r²SCAN": {"sign": "as of holes", "Hall_density_1e22_per_cm3": 7.07, "Hall_density_per_atom": 1.2, "Hall_mobility_for_each_nm_of_path_cm2_V_s": 0.492}, "LAK": {"sign": "as of holes", "Hall_density_1e22_per_cm3": 4.67, "Hall_density_per_atom": 0.791, "Hall_mobility_for_each_nm_of_path_cm2_V_s": 0.74}, "HSE06": {"sign": "as of holes", "Hall_density_1e22_per_cm3": 4.09, "Hall_density_per_atom": 0.691, "Hall_mobility_for_each_nm_of_path_cm2_V_s": 0.844}, "r²SCAN with spin–orbit coupling": {"sign": "as of holes", "Hall_density_1e22_per_cm3": 6.54, "Hall_density_per_atom": 1.11, "Hall_mobility_for_each_nm_of_path_cm2_V_s": 0.524}}, "by_band_in_r²SCAN_for_equal_paths": {"about": "The bands near the Fermi level, upwards in energy, but for those with next to no part. Two that a screw axis sticks together on a face of the zone count as one.", "bands": [{"percent_of_the_conductivity": 9.8, "part_of_the_mean_Hall_coefficient_1e-10_m3_C": 2.4}, {"percent_of_the_conductivity": 32.7, "part_of_the_mean_Hall_coefficient_1e-10_m3_C": 0.079}, {"percent_of_the_conductivity": 31.8, "part_of_the_mean_Hall_coefficient_1e-10_m3_C": 0.343}, {"percent_of_the_conductivity": 17.7, "part_of_the_mean_Hall_coefficient_1e-10_m3_C": -0.542}, {"percent_of_the_conductivity": 8.1, "part_of_the_mean_Hall_coefficient_1e-10_m3_C": -1.4}]}, "magnetoresistance": {"about": "The rise of the resistivity in a field, in % and to no finer than 0.001, for equal paths. It depends only on the field times the path. A mean is over fields and currents along x, y and z. These values have no lab check.", "transverse_mean": {"r²SCAN": {"100 T nm": 1.5, "1000 T nm": 43.0}, "PBEsol": {"100 T nm": 1.6, "1000 T nm": 50.0}, "LAK": {"100 T nm": 1.3, "1000 T nm": 40.0}, "HSE06": {"100 T nm": 1.4, "1000 T nm": 40.0}, "r²SCAN with spin–orbit coupling": {"100 T nm": 1.4, "1000 T nm": 43.0}}, "longitudinal_mean": {"r²SCAN": {"100 T nm": 0.52, "1000 T nm": 13.0}, "PBEsol": {"100 T nm": 0.58, "1000 T nm": 15.0}, "LAK": {"100 T nm": 0.47, "1000 T nm": 11.0}, "HSE06": {"100 T nm": 0.49, "1000 T nm": 12.0}, "r²SCAN with spin–orbit coupling": {"100 T nm": 0.5, "1000 T nm": 12.0}}, "in_r²SCAN_at_100_T_nm": {"field along x": {"current along x": 0.74, "current along y": 1.8, "current along z": 0.97}, "field along y": {"current along x": 1.8, "current along y": 0.73, "current along z": 0.98}, "field along z": {"current along x": 1.6, "current along y": 1.6, "current along z": 0.088}}}, "Fermi_surface": {"r²SCAN": {"rho_lambda_1e-16_ohm_m2": {"along a": 26.9, "along c": 10.8, "mean": 18.0}, "mean_speed_1e5_m_s": 3.99, "ballistic_conductance_1e15_S_m2": {"(0001)": 0.564, "(10-10)": 0.309, "(11-20)": 0.311, "(10-11)": 0.527}}, "PBEsol": {"rho_lambda_1e-16_ohm_m2": {"along a": 26.5, "along c": 11.1, "mean": 18.1}, "mean_speed_1e5_m_s": 3.68, "ballistic_conductance_1e15_S_m2": {"(0001)": 0.56, "(10-10)": 0.311, "(11-20)": 0.315, "(10-11)": 0.519}}, "LAK": {"rho_lambda_1e-16_ohm_m2": {"along a": 27.1, "along c": 10.8, "mean": 18.1}, "mean_speed_1e5_m_s": 4.02, "ballistic_conductance_1e15_S_m2": {"(0001)": 0.56, "(10-10)": 0.305, "(11-20)": 0.307, "(10-11)": 0.525}}, "HSE06": {"rho_lambda_1e-16_ohm_m2": {"along a": 27.7, "along c": 10.7, "mean": 18.1}, "mean_speed_1e5_m_s": 4.64, "ballistic_conductance_1e15_S_m2": {"(0001)": 0.565, "(10-10)": 0.301, "(11-20)": 0.303, "(10-11)": 0.528}}, "r²SCAN with spin–orbit coupling": {"rho_lambda_1e-16_ohm_m2": {"along a": 27.3, "along c": 10.9, "mean": 18.2}, "mean_speed_1e5_m_s": 3.91, "ballistic_conductance_1e15_S_m2": {"(0001)": 0.557, "(10-10)": 0.305, "(11-20)": 0.307, "(10-11)": 0.52}}}, "at_0_K": {"Hall_coefficient_1e-10_m3_C": {"r²SCAN": {"equal_mean_free_paths": {"field along a": -1.87, "field along c": 6.33, "mean": 0.859}, "equal_relaxation_times": {"field along a": -1.82, "field along c": 4.21, "mean": 0.188}}}, "largest_change_of_a_component_with_finer_meshes_and_sheets_in_r²SCAN": {"equal_mean_free_paths": {"1e-10_m3_C": 0.031, "percent_of_the_largest_component": 0.5}, "equal_relaxation_times": {"1e-10_m3_C": 0.045, "percent_of_the_largest_component": 1.1}}}, "copper_calculated_likewise": {"Hall_coefficient_at_295_K_1e-10_m3_C": {"with_the_phonons'_scattering": {"r²SCAN": -0.399, "PBEsol": -0.389, "RPBE": -0.477}, "equal_mean_free_paths": {"r²SCAN": -0.357, "PBEsol": -0.358, "LAK": -0.35, "HSE06": -0.375}, "equal_relaxation_times": {"r²SCAN": -0.452, "PBEsol": -0.453, "LAK": -0.444, "HSE06": -0.472}}, "transverse_magnetoresistance_at_100_T_nm_percent": {"r²SCAN": 0.027, "PBEsol": 0.027, "LAK": 0.027, "HSE06": 0.028}}, "structure_in_r²SCAN": {"conventional_cell": {"lengths_A": [7.1951, 7.1951, 3.3957], "angles_deg": [90.0, 90.0, 120.0]}, "primitive_vectors_A": [[7.1951, 0.0, 0.0], [-3.5976, 6.2312, 0.0], [0.0, 0.0, 3.3957]], "fractional_sites": [["Zr", 0.3979, 0.0, 0.0], ["Zr", 0.0, 0.3979, 0.0], ["Zr", 0.6021, 0.6021, 0.0], ["Rh", 0.0, 0.0, 0.0], ["Rh", 0.3333, 0.6667, 0.5], ["Rh", 0.6667, 0.3333, 0.5], ["Ga", 0.7317, 0.0, 0.5], ["Ga", 0.0, 0.7317, 0.5], ["Ga", 0.2683, 0.2683, 0.5]]}, "notes_on_the_results": {"doubts": ["In HSE06 the program warned of a possible lower state, with a gap or unpaired spins, though true metals can get that warning too. None was searched for.", "In r²SCAN its bands' parts of the mean Hall coefficient for equal paths nearly cancel, so unequal scattering could change even its sign.", "In r²SCAN its ρλ differs 2.5-fold between directions, so a polycrystal's Hall coefficient can lie far from this mean."]}, "run_times": ["r²SCAN relaxation of the crystal, with a search for lower electronic states, in our DFT code (9 atoms): 89 s on 32 vCPUs (AMD EPYC).", "r²SCAN Fermi sheets at 295 K, with their orbits in a magnetic field, in our DFT code (9 atoms): 190 s on 16 vCPUs (AMD EPYC).", "r²SCAN Fermi sheets at 0 K, with their orbits in a magnetic field, in our DFT code, 2 runs (9 atoms): 47 to 60 s each on 16 vCPUs (Intel Xeon).", "PBEsol Fermi sheets at 295 K, with their orbits in a magnetic field, in our DFT code (9 atoms): 96 s on 16 vCPUs (AMD EPYC).", "LAK Fermi sheets at 295 K, with their orbits in a magnetic field, in our DFT code (9 atoms): 159 s on 16 vCPUs (Intel Xeon).", "HSE06 Fermi sheets at 295 K, with their orbits in a magnetic field, in our DFT code (9 atoms): 279 s on 16 vCPUs (Intel Xeon).", "r²SCAN with spin–orbit coupling Fermi sheets at 295 K, with their orbits in a magnetic field, in our DFT code (9 atoms): 212 s on 16 vCPUs (Intel Xeon)."]}